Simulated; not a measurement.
{"formula": "Zr3TiN", "space_group": "Pm-3m", "property": "magnetic moments under pressure", "method": {"name": "r²SCAN, from cells of slightly less and more volume with the shape and atoms relaxed, at 0 K", "program": "dft", "known_error": "In our tests of r²SCAN on three strongly magnetic metals, the net moment's fall with pressure was within 12% of the measured one in two of them, but three times too small in YFe₂, and in 29 crystals whose d ln m/d ln V was 1 or more, another meta-GGA found no magnetic order in half, and typically differed by a factor of two in the rest."}, "notes": ["The remaining notes are on the crystal's structure and ground state.", "r²SCAN can give a metal moments that are too large, or that the real one lacks, and can choose the wrong order."], "structure": {"cell": {"a": 4.505}, "sites": [["Zr", "3c", 0, 0.5, 0.5], ["Ti", "1a", 0, 0, 0], ["N", "1b", 0.5, 0.5, 0.5]], "relaxed_in": "r²SCAN", "starting_structure": "a calculated one from the Alexandria database"}, "values": {"log_moment_slope_with_log_volume": 2.34, "hydrostatic_bulk_modulus_GPa": 140}, "ground_state": {"method": "r²SCAN", "program": "dft", "energy_above_hull_meV_per_atom": 77, "magnetic_order": "antiferromagnetic"}, "notes_on_the_results": {"notes": ["With 2% less and more volume (steps of 0.02 in ln V), and the shape and atoms relaxed, in the same magnetic order, the pressure changes by +2.91 and −2.67 GPa, which is a bulk modulus of 140 GPa.", "The integral of the spin density's size, which is 0.32 μB per atom, changes by −4.47% when squeezed and by +4.87% when stretched, so d ln m/d ln V is 2.34."]}, "run_times": {"this_property": ["r²SCAN relaxation in a fixed cell, 3 runs (10 atoms, 8×8×8 k-mesh, spin-polarised, 1 step): 7 to 34 s each on 16 vCPUs (AMD EPYC), summing to 51 s."]}}